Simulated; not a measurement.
{"series": "Reduction of Ti(IV) with n × chloride, at a net charge of −1, to Ti(III), with no proton", "what_changes": "the number of ligands, n", "about": "These values are gathered from the members' own records, and the series may have further members that aren't given here. A pair of members is compared in the methods that have both. The methods disagree on it if two put it in opposite orders, each by more than any stated margin, and it's otherwise too close to tell if one is within that margin. Signs are counted likewise. A percentage is null where the mean size is within the margin. Agreement between methods doesn't show that they're right.", "quantities": [{"quantity": "standard potential against the hydrogen electrode, in V, with 12 outer waters", "methods_and_checks": ["Single points in def2-TZVPD and SMD water, with any CCSD(T) in a local approximation (DLPNO) and near its basis limit, on B3LYP-D4's structures and vibrations of the lowest forms that a learned potential proposed, at 25 °C. Any CCSD(T) has ωB97M-V's outer waters. All methods share their arrangements, which scatter by about 6 kJ/mol a solute, so small differences between members may be chance. Against 76 potentials that were measured, or follow from measured constants, ωB97M-V's values with 12 outer waters were 0.20 V off on average (34% of their mean size), with a mean error of +0.12. The other methods' average misses were: PBE0-D3(BJ) 0.19, r²SCAN-D4 0.31, CCSD(T) 0.08 (on 12). Between like-charged cases that differ only in the ion or the ligand, the 104 changes were off by 35% of their measured mean size, and 96% of the 83 of 0.2 V or more had the right sign. Within one oxidation state, the 46 changes were off by 14% of their measured mean size, and 100% of the 35 of 0.2 V or more had the right sign. The check of ωB97M-V, whose marks were 0.3 V, 50% and 85%, was passed."], "members": [{"member": "n = 1", "note": "[TiCl(OH)₄(H₂O)]⁻ + e⁻ ⇌ [TiCl(OH)₄(H₂O)]²⁻.", "ωB97M-V": -0.66, "PBE0-D3(BJ)": -0.8, "r²SCAN-D4": -1.22}, {"member": "n = 2", "note": "[TiOCl₂(OH)(H₂O)₂]⁻ + e⁻ ⇌ [TiCl₂(OH)₃(H₂O)]²⁻.", "ωB97M-V": -0.5, "PBE0-D3(BJ)": -0.62, "r²SCAN-D4": -1.01}, {"member": "n = 3", "note": "[TiOCl₃(H₂O)₂]⁻ + e⁻ ⇌ [TiCl₃(OH)₂(H₂O)]²⁻.", "ωB97M-V": -0.13, "PBE0-D3(BJ)": -0.27, "r²SCAN-D4": -0.73}, {"member": "n = 5", "note": "[TiCl₅(H₂O)]⁻ + e⁻ ⇌ [TiCl₅(H₂O)]²⁻.", "ωB97M-V": 0.63, "PBE0-D3(BJ)": 0.41, "r²SCAN-D4": -0.13}], "agreement": {"margin": 0.05, "all methods": {"on_each_member's_sign": {"agree": 3, "disagree": 1}, "on_each_pair's_order": {"agree": 6, "disagree": 0}}, "PBE0-D3(BJ) against ωB97M-V": {"on_each_member's_sign": {"agree": 4, "disagree": 0}, "on_each_pair's_order": {"agree": 6, "disagree": 0}, "mean_difference": -0.155, "mean_absolute_difference_as_percent_of_the_mean_size": 32.3, "mean_absolute_difference_in_changes_between_members_as_percent_of_their_mean_size": 7.1}, "r²SCAN-D4 against ωB97M-V": {"on_each_member's_sign": {"agree": 3, "disagree": 1}, "on_each_pair's_order": {"agree": 6, "disagree": 0}, "mean_difference": -0.607, "mean_absolute_difference_as_percent_of_the_mean_size": 126.6, "mean_absolute_difference_in_changes_between_members_as_percent_of_their_mean_size": 18.6}}}, {"quantity": "standard potential against the hydrogen electrode, in V, with no outer waters", "methods_and_checks": ["Single points in def2-TZVPD and SMD water, with any CCSD(T) in a local approximation (DLPNO) and near its basis limit, on B3LYP-D4's structures and vibrations of the lowest forms that a learned potential proposed, at 25 °C. Each species' form was chosen by ωB97M-V, allowing for outer waters, and so needn't be its lowest without them, or in another method. Against 76 potentials that were measured, or follow from measured constants, ωB97M-V's values with no outer waters were 0.47 V off on average (83% of their mean size), with a mean error of +0.43. The other methods' average misses were: PBE0-D3(BJ) 0.36, r²SCAN-D4 0.27, LC-ωPBE-D3(BJ) 0.44, CCSD(T) 0.29 (on 12). Between like-charged cases that differ only in the ion or the ligand, the 104 changes were off by 29% of their measured mean size, and 99% of the 83 of 0.2 V or more had the right sign. Within one oxidation state, the 46 changes were off by 18% of their measured mean size, and 100% of the 35 of 0.2 V or more had the right sign. The check of ωB97M-V, whose marks were 0.3 V, 50% and 85%, was missed."], "members": [{"member": "n = 1", "note": "[TiCl(OH)₄]⁻ + e⁻ ⇌ [TiCl(OH)₄]²⁻.", "ωB97M-V": -1.12, "PBE0-D3(BJ)": -1.45, "r²SCAN-D4": -1.85, "LC-ωPBE-D3(BJ)": -1.21}, {"member": "n = 2", "note": "[TiOCl₂(OH)(H₂O)₂]⁻ + e⁻ ⇌ [TiCl₂(OH)₃(H₂O)]²⁻.", "ωB97M-V": -0.8, "PBE0-D3(BJ)": -1.1, "r²SCAN-D4": -1.49, "LC-ωPBE-D3(BJ)": -0.93}, {"member": "n = 3", "note": "[TiOCl₃(H₂O)₂]⁻ + e⁻ ⇌ [TiCl₃(OH)₂(H₂O)]²⁻.", "ωB97M-V": -0.49, "PBE0-D3(BJ)": -0.82, "r²SCAN-D4": -1.18, "LC-ωPBE-D3(BJ)": -0.65}, {"member": "n = 5", "note": "[TiCl₅(H₂O)]⁻ + e⁻ ⇌ [TiCl₅(H₂O)]²⁻.", "ωB97M-V": 0.46, "PBE0-D3(BJ)": -0.04, "r²SCAN-D4": -0.5, "LC-ωPBE-D3(BJ)": 0.42}], "agreement": {"margin": 0.05, "all methods": {"on_each_member's_sign": {"agree": 3, "disagree": 1}, "on_each_pair's_order": {"agree": 6, "disagree": 0}}, "PBE0-D3(BJ) against ωB97M-V": {"on_each_member's_sign": {"agree": 3, "disagree": 0, "too_close_to_tell": 1}, "on_each_pair's_order": {"agree": 6, "disagree": 0}, "mean_difference": -0.365, "mean_absolute_difference_as_percent_of_the_mean_size": 50.9, "mean_absolute_difference_in_changes_between_members_as_percent_of_their_mean_size": 11.9}, "r²SCAN-D4 against ωB97M-V": {"on_each_member's_sign": {"agree": 3, "disagree": 1}, "on_each_pair's_order": {"agree": 6, "disagree": 0}, "mean_difference": -0.767, "mean_absolute_difference_as_percent_of_the_mean_size": 107.0, "mean_absolute_difference_in_changes_between_members_as_percent_of_their_mean_size": 16.8}, "LC-ωPBE-D3(BJ) against ωB97M-V": {"on_each_member's_sign": {"agree": 4, "disagree": 0}, "on_each_pair's_order": {"agree": 6, "disagree": 0}, "mean_difference": -0.105, "mean_absolute_difference_as_percent_of_the_mean_size": 14.6, "mean_absolute_difference_in_changes_between_members_as_percent_of_their_mean_size": 7.9}}}]}